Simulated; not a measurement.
{"step": "CHCC(C)CHCHC* → CCHCHC(C)CC* + H*", "face": "Ir(211)", "about": "Part of a network of reactions for the thermal atomic layer deposition of Ir on itself. The slab was cut from the crystal at rev-vdW-DF2's lattice (a = 3.859 Å), and is 8.5 Å thick, with its lowest 50% of atoms held. It has (111) terraces three atoms wide, between (100) steps. In rev-vdW-DF2's tests of this slab with Cl, CO and an adatom, a finer k-mesh than the energies' moved an energy of adsorption by up to 0.008 eV (0.4%), a wider cell (where the site was the same) by 0.009 eV (0.5%), and more held layers by 0.02 eV (1.2%), where the percentages are of those energies' mean size.", "method": "Plane-wave PAW DFT in our DFT code. rev-vdW-DF2 made the structures and vibrations, from starts that learned potentials proposed, and r²SCAN+rVV10, optB88-vdW and RPBE are single points on those structures. optB88-vdW is close kin to rev-vdW-DF2, so their agreement shows little, and RPBE has no dispersion, so it binds large fragments too weakly. A star marks what is adsorbed. Each fragment is alone in its cell on a clean face, where a film that grows is crowded and rough. Energies are electronic, with no zero-point energy unless they say so. The slab is Ir72, with its lowest 36 atoms held, in a cell of 1.09 nm² by 25 Å, with a dipole correction. Its k-mesh is 2×2 shifted for structures and 3×3 shifted for energies, which are extrapolated from a Gaussian smearing of 0.2 eV. Each energy had a search for lower electronic states. rev-vdW-DF2's also tested for a magnet, and the other methods have spin only where it found one. Wavenumbers are with the slab held still, so by the reduced mass the stretch of a bond to one of its atoms is too low, by up to about half where that atom is much the lighter. Reactants and products are each at their lowest found, and apart, from runs that aren't among those timed here. Atoms count as bonded within 1.22 times the sum of their covalent radii plus 0.1 Å, and hollows of different stacking aren't told apart.", "search": "The learned potential PET-MAD began 18 scans and 40 guesses with the bonds half made, and refined the lowest, which it also tried at 24 other places. Another learned potential climbed from 32 copies of the lowest tops. DFT tried 2 of the lowest paths, and a lower one may exist. Moves between sites and conformers are taken to be faster than the step. One calculator jumped between all these structures, which is the likely cause of any warning on its trajectory's energy.", "known_errors": ["Against 15 barriers of small molecules on Ru, Rh, Ir and NiAl, derived from measurements (three are those of functionals that match molecular beams, one of them RPBE), the mean absolute error was 0.41 eV (46% of the mean size) in rev-vdW-DF2, 0.50 (55%) in r²SCAN+rVV10, 0.35 (39%) in optB88-vdW and 0.16 (18%) in RPBE. On average rev-vdW-DF2 put the 7 from the gas 0.56 eV (77%) too low, the 5 splittings on the surface 0.29 eV (31%) too low and the 3 recombinations 0.28 eV (22%) too high. In rev-vdW-DF2, 29 differences between them of over 0.2 eV (0.87 on average) were 58% off, and 86% had the right sign. So rev-vdW-DF2 missed our pass mark (0.2 eV and 25%, with differences under 50% off and 85% right in sign). RPBE met it. Trends between faces are barely tested. No measured case had a halogen, a precursor or a large ligand, or was on Mo or a silicide.", "A random 162 steps were searched again on PET-MAD alone, about three times as hard and from another seed. In rev-vdW-DF2 its top was over 0.1 eV lower (about 14% of a typical barrier) in 24, and that much higher in 11. Only 10 of the lower ones were converged saddles that lead to the products, and those were at most 0.5 eV lower.", "As a test of the program alone, VASP made r²SCAN+rVV10 single points on the same structures for 1099 steps of smaller fragments without spin. Its barriers differed from our DFT code's by a mean 0.004 eV (0.6% of their mean size), and by at most 0.03."], "outcome": "The top is a saddle that was converged on DFT's forces, with a negative curvature along its mode. DFT relaxations from its two sides gave the structures before and after it. Those could stop at 0.05 eV/Å, so either may be a shelf and no true minimum.", "top_above_the_reactants_eV": {"rev-vdW-DF2": 0.92, "r²SCAN+rVV10": 0.86, "optB88-vdW": 0.97, "RPBE": 0.99, "range": "0.13 eV, 14% of their mean size (0.11 eV without RPBE)"}, "reaction_energy_eV": {"rev-vdW-DF2": 0.03, "r²SCAN+rVV10": -0.1, "optB88-vdW": 0.07, "RPBE": 0.11, "range": "0.21 eV, of values near zero (0.17 eV without RPBE)", "signs": "differ"}, "rates": {"about": "By transition-state theory, at kT/h over the highest in free energy of the top and the two sides, with no tunnelling, diffusion or count of equivalent paths. Where two fragments meet, a constant is per site, and is to be multiplied by both coverages. The adsorbate's atoms vibrate harmonically on a rigid slab, with imaginary modes and those under 50 cm⁻¹ raised to that, which understates the entropy of what is loosely bound.", "°C": [200, 300, 400], "forward": {"rev-vdW-DF2_zero_point_change_to_the_top_eV": -0.15, "rev-vdW-DF2_prefactor_over_the_top_at_300_°C_per_s": "1.9e+13", "log10_rate_constant_per_s": {"rev-vdW-DF2": [5.0, 6.5, 7.6], "r²SCAN+rVV10": [5.6, 7.0, 8.0], "optB88-vdW": [4.5, 6.1, 7.2], "RPBE": [4.2, 5.9, 7.1], "range": [1.4, 1.1, 0.9], "range_without_RPBE": [1.1, 0.9, 0.8]}}, "backward": {"rev-vdW-DF2_zero_point_change_to_the_top_eV": -0.04, "rev-vdW-DF2_prefactor_over_the_top_at_300_°C_per_s": "1.8e+13", "log10_rate_constant_per_s": {"rev-vdW-DF2": [4.1, 5.8, 7.0], "r²SCAN+rVV10": [3.3, 5.1, 6.4], "optB88-vdW": [4.0, 5.7, 6.9], "RPBE": [4.2, 5.8, 7.0], "range": [0.9, 0.7, 0.6], "range_without_RPBE": [0.8, 0.7, 0.6]}}}, "in_rev-vdW-DF2": {"apart": {"CHCC(C)CHCHC*": "C to 3 Ir (×2); C to 1 Ir; C to 2 Ir", "CCHCHC(C)CC*": "C to 2 Ir; C to 1 Ir; C to 3 Ir (×2)", "H*": "H to 2 Ir"}, "along_the_path": {"before": {"eV_against_the_top_on_the_structures_mesh": -0.69, "parting_C9–H10_Å": 1.1, "bonded": "C to 3 Ir (×2); C to 1 Ir; C to 2 Ir"}, "top": {"eV_against_the_top_on_the_structures_mesh": 0.0, "parting_C9–H10_Å": 1.44, "bonded": "C to 3 Ir (×2); C to 1 Ir; C to 2 Ir; H to 1 Ir"}, "after": {"eV_against_the_top_on_the_structures_mesh": -0.79, "parting_C9–H10_Å": 2.75, "bonded": "C to 3 Ir (×2); C to 1 Ir; C to 2 Ir; H to 2 Ir"}}, "at_the_top": {"bonds_to_the_slab_Å": {"C1–Ir(s)": [2.04, 2.06, 2.06], "C7–Ir(s)": [2.0, 2.0, 2.06], "C8–Ir(s)": [2.17], "C9–Ir(s)": [1.93, 2.08], "H10–Ir(s)": [1.71]}, "own_bonds_Å": {"C1–C2": 1.42, "C2–C4": 1.41, "C4–C6": 1.41, "C6–C7": 1.44, "C6–C8": 1.44, "C8–C9": 1.32}, "bader_charge_e": -0.92, "bader_charges_e": {"C1": -0.39, "C2": 0.01, "C4": 0.02, "C6": 0.07, "C7": -0.34, "C8": -0.15, "C9": -0.3}, "work_function_eV": {"clean": 5.53, "with_it": 4.9}, "d_band_centre_of_the_bonded_atoms_when_clean_eV": -2.05, "largest_move_of_a_slab_atom_Å": 0.23, "wavenumbers_cm-1": "839i 119 225 229 265 315 343 364 378 410 434 462 483 561 606 635 728 733 893 946 1082 1138 1173 1262 1372 1421 1598 1815 3047 3087", "structure_Å": "C1 0.00 0.00 1.10; C2 -0.10 -0.62 2.38; H3 0.14 0.00 3.25; C4 -0.49 -1.95 2.63; H5 -0.62 -2.26 3.67; C6 -0.70 -2.90 1.62; C7 -0.41 -2.54 0.25; C8 -1.21 -4.24 1.64; C9 -0.89 -5.47 1.28; H10 -0.28 -6.65 1.84; Ir(s) -0.76 -0.79 -0.64; Ir(s) -0.43 1.72 0.10; Ir(s) 1.78 0.04 0.07; Ir(s) -1.11 -3.39 -1.42; Ir(s) 1.44 -2.56 -0.65; Ir(s) -2.57 -5.01 0.13; Ir(s) -0.27 -6.91 0.15"}}, "run_times": ["a search for a fragment's poses with the learned potential PET-MAD (82 atoms): 742 s on 16 vCPUs (AMD EPYC).", "a search for a step's saddles with the learned potential PET-MAD (82 atoms): 1,218 s on 16 vCPUs (Intel Xeon).", "rev-vdW-DF2 search for a saddle and its ends in our DFT code, with the learned potential PET-MAD choosing the steps (82 atoms): 648 s on 16 vCPUs (AMD EPYC).", "rev-vdW-DF2 relaxation of a slab in our DFT code (72 atoms): 37 s on 16 vCPUs (AMD EPYC).", "rev-vdW-DF2 single point on a slab in our DFT code, with a search for lower electronic states, 3 runs (72 to 82 atoms): 23 to 335 s each on 16 vCPUs (AMD EPYC).", "r²SCAN+rVV10 single point on a slab in our DFT code, with a search for lower electronic states, 2 runs (72 to 82 atoms): 120 to 179 s each on 16 vCPUs (AMD EPYC).", "optB88-vdW single point on a slab in our DFT code, with a search for lower electronic states, 2 runs (72 to 82 atoms): 48 to 201 s each on 16 vCPUs (AMD EPYC, Intel Xeon).", "RPBE single point on a slab in our DFT code, with a search for lower electronic states, 2 runs (72 to 82 atoms): 37 to 43 s each on 16 vCPUs (AMD EPYC).", "searches for saddles and their ends with a learned potential, and not DFT (82 atoms): 18 s on one shared H100.", "rev-vdW-DF2 force constants of an adsorbate by finite differences in our DFT code, 2 runs (82 atoms): 612 to 716 s each on 16 vCPUs (AMD EPYC, Intel Xeon)."]}